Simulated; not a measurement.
{"material": "amorphous Ti₀.₇Si₀.₃O₂ on GaN", "family": "amorphous insulators on GaN and silicon carbide", "design": {"channel": "GaN", "host": "Ti", "guest": "Si", "share": 0.3, "nitrogen": 0}, "what": "one periodic stack of amorphous Ti₀.₇Si₀.₃O₂ and GaN(0001), with two interfaces", "formula": "Ga120Ti26H18N120O83Si11", "method": "Quenched from the melt with the learned potential PET-MAD, and partly relaxed in r²SCAN with the channel's inner planes held. The barriers use this stack's line-up, HSE06 edges for the channel, and dielectric-dependent PBE0 edges for the vibrating glass. The channel is two mirrored halves, whose backs are capped with hydrogen and face each other across a gap.", "check_against_measurements": {"summary": "Barriers for holes were compared with 18 photoemission values from three groups, mostly of simple oxides on GaN. A change of insulator within one group's values was 0.63 eV off, against 1.03 eV for predicting no change, but among the metal oxides alone it was hardly better than predicting no change. Barriers for electrons failed the same check (1.6 eV off, no better than no change), and oxynitrides, the interface's own dipole and the other properties are unchecked.", "properties": {"barrier for holes": {"bar": "missed, with an error in a change of 0.63 eV, where 0.5 was allowed and predicting no change gives 1.03", "least_change_taken_as_resolved": "0.65 eV"}}, "failed": {"barrier for electrons": "an error in a change of 1.63 eV, against a bar of 0.50 and 1.60 for predicting no change"}}, "known_limit": "Against 12 measured cases on GaN and SiC, ten of this method's conduction edges were within about 0.8 eV, as often high as low. MgO's was about 3 eV too low, and that of an oxide of Al and Ti 1.5 eV too high. So a change in the barrier for electrons between insulators was no better than predicting none.", "caveats": ["By our own rule, a cell is partly crystallised if its cations' strongest Bragg peak is over half a perfect crystal's. Glassy ones have 0.15 to 0.4 of it, and some lie between.", "The hybrid's gaps of these glasses can miss those of real films by about 2 eV either way. Silica's is 9.9 eV against a measured 8.9 (Afanas'ev and Stesmans, 2000), and MgO's barriers on GaN are 2.3 eV for holes and 0.1 for electrons, against a measured 1.2 and 2.8 (Supardan and colleagues, 2019)."], "against_photoemission": "This very pair wasn't compared. In the check's TiO₂ on GaN, the insulator's conduction edge over the channel's valence edge is 0.53 eV above one group's measured value, and the barrier for holes is 0.34 eV above one group's measured value. This design may miss by another amount.", "quench_ps": 13.8, "partly_crystallised": false, "strongest_bragg_peak_of_the_cations": 0.371, "barriers_ev": {"electrons": 1.776, "holes": 0.972}, "r2scan_gap_at_one_k_point_ev": 2.306, "largest_force_left_ev_angstrom": 0.058, "structure_from_learned_potential": {"lattice_angstrom": [[9.567, 5.524, 0.0], [-9.567, 5.524, 0.0], [0.0, 0.0, 47.753]], "sites_fractional": [["Ga", 0.9984, 0.5011, 0.5856], ["Ga", 0.1648, 0.8348, 0.5857], ["Ga", 0.0044, 0.0032, 0.5894], ["Ga", 0.1642, 0.33, 0.5863], ["Ga", 0.3313, 0.6682, 0.5893], ["Ga", 0.3337, 0.1745, 0.5879], ["Ga", 0.4999, 0.4995, 0.5817], ["Ga", 0.6584, 0.8336, 0.5915], ["Ga", 0.4996, 0.0087, 0.5872], ["Ga", 0.6742, 0.3382, 0.586], ["Ga", 0.8342, 0.6697, 0.5868], ["Ga", 0.8324, 0.1669, 0.5877], ["N", 0.1679, 0.6671, 0.5736], ["N", 0.3316, 0.0063, 0.5744], ["N", 0.1653, 0.1674, 0.5729], ["N", 0.3332, 0.5016, 0.5746], ["N", 0.4954, 0.8364, 0.5756], ["N", 0.5056, 0.336, 0.5736], ["N", 0.665, 0.6711, 0.5751], ["N", 0.8308, 0.9956, 0.5768], ["N", 0.6682, 0.1692, 0.5724], ["N", 0.8358, 0.5053, 0.5726], ["N", 0.9977, 0.8363, 0.5739], ["N", 0.9983, 0.3332, 0.5735], ["Ga", 0.1672, 0.6667, 0.533], ["Ga", 0.3336, 0.0012, 0.5333], ["Ga", 0.166, 0.166, 0.5329], ["Ga", 0.3319, 0.5004, 0.5327], ["Ga", 0.4996, 0.8339, 0.5341], ["Ga", 0.5006, 0.332, 0.5324], ["Ga", 0.668, 0.6693, 0.5331], ["Ga", 0.8332, 0.9991, 0.5346], ["Ga", 0.6672, 0.1667, 0.5326], ["Ga", 0.8337, 0.5005, 0.5324], ["Ga", 0.9998, 0.8344, 0.5332], ["Ga", 0.999, 0.3327, 0.5329], ["N", 0.0, 0.5, 0.5198], ["N", 0.1667, 0.8333, 0.5198], ["N", 0.0, 0.0, 0.5198], ["N", 0.1667, 0.3333, 0.5198], ["N", 0.3333, 0.6667, 0.5198], ["N", 0.3333, 0.1667, 0.5198], ["N", 0.5, 0.5, 0.5198], ["N", 0.6667, 0.8333, 0.5198], ["N", 0.5, 0.0, 0.5198], ["N", 0.6667, 0.3333, 0.5198], ["N", 0.8333, 0.6667, 0.5198], ["N", 0.8333, 0.1667, 0.5198], ["Ga", 0.0, 0.5, 0.4788], ["Ga", 0.1667, 0.8333, 0.4788], ["Ga", 0.0, 0.0, 0.4788], ["Ga", 0.1667, 0.3333, 0.4788], ["Ga", 0.3333, 0.6667, 0.4788], ["Ga", 0.3333, 0.1667, 0.4788], ["Ga", 0.5, 0.5, 0.4788], ["Ga", 0.6667, 0.8333, 0.4788], ["Ga", 0.5, 0.0, 0.4788], ["Ga", 0.6667, 0.3333, 0.4788], ["Ga", 0.8333, 0.6667, 0.4788], ["Ga", 0.8333, 0.1667, 0.4788], ["N", 0.1667, 0.6667, 0.4654], ["N", 0.3333, 1.0, 0.4654], ["N", 0.1667, 0.1667, 0.4654], ["N", 0.3333, 0.5, 0.4654], ["N", 0.5, 0.8333, 0.4654], ["N", 0.5, 0.3333, 0.4654], ["N", 0.6667, 0.6667, 0.4654], ["N", 0.8333, 1.0, 0.4654], ["N", 0.6667, 0.1667, 0.4654], ["N", 0.8333, 0.5, 0.4654], ["N", 0.0, 0.8333, 0.4654], ["N", 1.0, 0.3333, 0.4654], ["Ga", 0.1667, 0.6667, 0.4244], ["Ga", 0.3333, 1.0, 0.4244], ["Ga", 0.1667, 0.1667, 0.4244], ["Ga", 0.3333, 0.5, 0.4244], ["Ga", 0.5, 0.8333, 0.4244], ["Ga", 0.5, 0.3333, 0.4244], ["Ga", 0.6667, 0.6667, 0.4244], ["Ga", 0.8333, 1.0, 0.4244], ["Ga", 0.6667, 0.1667, 0.4244], ["Ga", 0.8333, 0.5, 0.4244], ["Ga", 0.0, 0.8333, 0.4244], ["Ga", 1.0, 0.3333, 0.4244], ["N", 0.0, 0.5, 0.411], ["N", 0.1667, 0.8333, 0.411], ["N", 0.0, 0.0, 0.411], ["N", 0.1667, 0.3333, 0.411], ["N", 0.3333, 0.6667, 0.411], ["N", 0.3333, 0.1667, 0.411], ["N", 0.5, 0.5, 0.411], ["N", 0.6667, 0.8333, 0.411], ["N", 0.5, 0.0, 0.411], ["N", 0.6667, 0.3333, 0.411], ["N", 0.8333, 0.6667, 0.411], ["N", 0.8333, 0.1667, 0.411], ["Ga", 0.0, 0.5, 0.37], ["Ga", 0.1667, 0.8333, 0.37], ["Ga", 0.0, 0.0, 0.37], ["Ga", 0.1667, 0.3333, 0.37], ["Ga", 0.3333, 0.6667, 0.37], ["Ga", 0.3333, 0.1667, 0.37], ["Ga", 0.5, 0.5, 0.37], ["Ga", 0.6667, 0.8333, 0.37], ["Ga", 0.5, 0.0, 0.37], ["Ga", 0.6667, 0.3333, 0.37], ["Ga", 0.8333, 0.6667, 0.37], ["Ga", 0.8333, 0.1667, 0.37], ["N", 0.1667, 0.6667, 0.3566], ["N", 0.3333, 1.0, 0.3566], ["N", 0.1667, 0.1667, 0.3566], ["N", 0.3333, 0.5, 0.3566], ["N", 0.5, 0.8333, 0.3566], ["N", 0.5, 0.3333, 0.3566], ["N", 0.6667, 0.6667, 0.3566], ["N", 0.8333, 1.0, 0.3566], ["N", 0.6667, 0.1667, 0.3566], ["N", 0.8333, 0.5, 0.3566], ["N", 0.0, 0.8333, 0.3566], ["N", 1.0, 0.3333, 0.3566], ["H", 0.3333, 1.0, 0.3352], ["H", 0.1667, 0.1667, 0.3352], ["H", 0.3333, 0.5, 0.3352], ["H", 0.5, 0.8333, 0.3352], ["H", 0.6667, 0.6667, 0.3352], ["H", 0.6667, 0.1667, 0.3352], ["H", 0.8333, 0.5, 0.3352], ["H", 0.0, 0.8333, 0.3352], ["H", 1.0, 0.3333, 0.3352], ["Ga", 0.9976, 0.506, 0.0004], ["Ga", 0.1632, 0.8341, 0.9984], ["Ga", 0.0019, 0.0009, 0.0001], ["Ga", 0.1669, 0.3342, 0.0004], ["Ga", 0.3316, 0.6687, 0.0011], ["Ga", 0.3444, 0.1721, 0.9978], ["Ga", 0.4948, 0.4994, 0.0015], ["Ga", 0.6615, 0.83, 0.9994], ["Ga", 0.5019, 0.9968, 0.9991], ["Ga", 0.6697, 0.3329, 0.0018], ["Ga", 0.8278, 0.6652, 0.0022], ["Ga", 0.8336, 0.1686, 0.0008], ["N", 0.1651, 0.6707, 0.0134], ["N", 0.3346, 0.9998, 0.0114], ["N", 0.1723, 0.1664, 0.0124], ["N", 0.3284, 0.4999, 0.014], ["N", 0.5008, 0.8331, 0.0147], ["N", 0.5042, 0.3372, 0.014], ["N", 0.6621, 0.6674, 0.0143], ["N", 0.8319, 0.9983, 0.0122], ["N", 0.6652, 0.1629, 0.0139], ["N", 0.8315, 0.5019, 0.0151], ["N", 0.9966, 0.8334, 0.0134], ["N", 0.9992, 0.3376, 0.0131], ["Ga", 0.1666, 0.6677, 0.0542], ["Ga", 0.3337, 1.0, 0.0532], ["Ga", 0.1683, 0.1665, 0.0538], ["Ga", 0.3326, 0.5002, 0.0547], ["Ga", 0.5006, 0.8337, 0.0547], ["Ga", 0.5004, 0.3336, 0.0546], ["Ga", 0.6659, 0.6671, 0.0548], ["Ga", 0.8327, 0.9991, 0.054], ["Ga", 0.666, 0.1654, 0.0546], ["Ga", 0.8333, 0.5002, 0.0552], ["Ga", 0.0001, 0.8335, 0.0544], ["Ga", 0.0001, 0.3344, 0.0542], ["N", 0.0, 0.5, 0.0678], ["N", 0.1667, 0.8333, 0.0678], ["N", 0.0, 0.0, 0.0678], ["N", 0.1667, 0.3333, 0.0678], ["N", 0.3333, 0.6667, 0.0678], ["N", 0.3333, 0.1667, 0.0678], ["N", 0.5, 0.5, 0.0678], ["N", 0.6667, 0.8333, 0.0678], ["N", 0.5, 0.0, 0.0678], ["N", 0.6667, 0.3333, 0.0678], ["N", 0.8333, 0.6667, 0.0678], ["N", 0.8333, 0.1667, 0.0678], ["Ga", 0.0, 0.5, 0.1088], ["Ga", 0.1667, 0.8333, 0.1088], ["Ga", 0.0, 0.0, 0.1088], ["Ga", 0.1667, 0.3333, 0.1088], ["Ga", 0.3333, 0.6667, 0.1088], ["Ga", 0.3333, 0.1667, 0.1088], ["Ga", 0.5, 0.5, 0.1088], ["Ga", 0.6667, 0.8333, 0.1088], ["Ga", 0.5, 0.0, 0.1088], ["Ga", 0.6667, 0.3333, 0.1088], ["Ga", 0.8333, 0.6667, 0.1088], ["Ga", 0.8333, 0.1667, 0.1088], ["N", 0.1667, 0.6667, 0.1222], ["N", 0.3333, 1.0, 0.1222], ["N", 0.1667, 0.1667, 0.1222], ["N", 0.3333, 0.5, 0.1222], ["N", 0.5, 0.8333, 0.1222], ["N", 0.5, 0.3333, 0.1222], ["N", 0.6667, 0.6667, 0.1222], ["N", 0.8333, 1.0, 0.1222], ["N", 0.6667, 0.1667, 0.1222], ["N", 0.8333, 0.5, 0.1222], ["N", 0.0, 0.8333, 0.1222], ["N", 1.0, 0.3333, 0.1222], ["Ga", 0.1667, 0.6667, 0.1632], ["Ga", 0.3333, 1.0, 0.1632], ["Ga", 0.1667, 0.1667, 0.1632], ["Ga", 0.3333, 0.5, 0.1632], ["Ga", 0.5, 0.8333, 0.1632], ["Ga", 0.5, 0.3333, 0.1632], ["Ga", 0.6667, 0.6667, 0.1632], ["Ga", 0.8333, 1.0, 0.1632], ["Ga", 0.6667, 0.1667, 0.1632], ["Ga", 0.8333, 0.5, 0.1632], ["Ga", 0.0, 0.8333, 0.1632], ["Ga", 1.0, 0.3333, 0.1632], ["N", 0.0, 0.5, 0.1766], ["N", 0.1667, 0.8333, 0.1766], ["N", 0.0, 0.0, 0.1766], ["N", 0.1667, 0.3333, 0.1766], ["N", 0.3333, 0.6667, 0.1766], ["N", 0.3333, 0.1667, 0.1766], ["N", 0.5, 0.5, 0.1766], ["N", 0.6667, 0.8333, 0.1766], ["N", 0.5, 0.0, 0.1766], ["N", 0.6667, 0.3333, 0.1766], ["N", 0.8333, 0.6667, 0.1766], ["N", 0.8333, 0.1667, 0.1766], ["Ga", 0.0, 0.5, 0.2175], ["Ga", 0.1667, 0.8333, 0.2175], ["Ga", 0.0, 0.0, 0.2175], ["Ga", 0.1667, 0.3333, 0.2175], ["Ga", 0.3333, 0.6667, 0.2175], ["Ga", 0.3333, 0.1667, 0.2175], ["Ga", 0.5, 0.5, 0.2175], ["Ga", 0.6667, 0.8333, 0.2175], ["Ga", 0.5, 0.0, 0.2175], ["Ga", 0.6667, 0.3333, 0.2175], ["Ga", 0.8333, 0.6667, 0.2175], ["Ga", 0.8333, 0.1667, 0.2175], ["N", 0.1667, 0.6667, 0.231], ["N", 0.3333, 1.0, 0.231], ["N", 0.1667, 0.1667, 0.231], ["N", 0.3333, 0.5, 0.231], ["N", 0.5, 0.8333, 0.231], ["N", 0.5, 0.3333, 0.231], ["N", 0.6667, 0.6667, 0.231], ["N", 0.8333, 1.0, 0.231], ["N", 0.6667, 0.1667, 0.231], ["N", 0.8333, 0.5, 0.231], ["N", 0.0, 0.8333, 0.231], ["N", 1.0, 0.3333, 0.231], ["H", 0.3333, 1.0, 0.2523], ["H", 0.1667, 0.1667, 0.2523], ["H", 0.3333, 0.5, 0.2523], ["H", 0.5, 0.8333, 0.2523], ["H", 0.6667, 0.6667, 0.2523], ["H", 0.6667, 0.1667, 0.2523], ["H", 0.8333, 0.5, 0.2523], ["H", 0.0, 0.8333, 0.2523], ["H", 1.0, 0.3333, 0.2523], ["O", 0.5731, 0.1858, 0.9217], ["O", 0.5445, 0.981, 0.9618], ["O", 0.7452, 0.4711, 0.6747], ["Ti", 0.7447, 0.7636, 0.7337], ["Si", 0.4126, 0.7725, 0.8834], ["Ti", 0.5561, 0.5877, 0.8699], ["O", 0.2565, 0.4377, 0.7157], ["O", 0.8275, 0.5637, 0.8712], ["Ti", 0.8591, 0.1866, 0.7482], ["O", 0.7124, 0.3438, 0.6242], ["O", 0.6757, 0.1295, 0.7607], ["O", 0.5315, 0.919, 0.8689], ["Si", 0.7401, 0.4813, 0.7088], ["Si", 0.2254, 0.118, 0.8312], ["O", 0.1722, 0.0162, 0.9127], ["O", 0.5241, 0.6839, 0.7291], ["O", 0.0554, 0.0324, 0.6269], ["Ti", 0.729, 0.276, 0.7845], ["O", 0.5276, 0.4299, 0.8538], ["O", 0.2656, 0.7638, 0.877], ["O", 0.7919, 0.6541, 0.9636], ["O", 0.2326, 0.9737, 0.8296], ["O", 0.5953, 0.7952, 0.6285], ["O", 0.6609, 0.3271, 0.7216], ["Ti", 0.9089, 0.0794, 0.8108], ["O", 0.0113, 0.683, 0.6694], ["O", 0.4626, 0.8061, 0.9164], ["Si", 0.0128, 0.1758, 0.9495], ["Si", 0.6782, 0.1882, 0.6355], ["Si", 0.5538, 0.8445, 0.7218], ["O", 0.1945, 0.8679, 0.7011], ["O", 0.8969, 0.5611, 0.7212], ["O", 0.7168, 0.9257, 0.7321], ["Ti", 0.628, 0.6119, 0.9439], ["O", 0.1466, 0.3051, 0.9626], ["O", 0.4196, 0.2064, 0.9623], ["Ti", 0.7402, 0.7131, 0.8071], ["Ti", 0.8873, 0.5327, 0.8383], ["Ti", 0.8688, 0.5493, 0.6471], ["O", 0.577, 0.3123, 0.7756], ["O", 0.6361, 0.439, 0.9343], ["O", 0.8674, 0.1706, 0.9611], ["Ti", 0.8688, 0.0603, 0.8937], ["O", 0.9988, 0.4997, 0.6253], ["Si", 0.1178, 0.3256, 0.6985], ["O", 0.4271, 0.3452, 0.7248], ["O", 0.0244, 0.8358, 0.8675], ["O", 0.8923, 0.3507, 0.7664], ["O", 0.9873, 0.5597, 0.9639], ["O", 0.8561, 0.6571, 0.8151], ["O", 0.8197, 0.6431, 0.6246], ["O", 0.9981, 0.0225, 0.9594], ["O", 0.3387, 0.2512, 0.6225], ["Ti", 0.024, 0.7465, 0.7189], ["O", 0.7661, 0.7354, 0.7683], ["O", 0.6211, 0.7914, 0.9591], ["O", 0.3566, 0.8485, 0.6616], ["Ti", 0.7511, 0.2258, 0.9373], ["O", 0.9787, 0.243, 0.7171], ["O", 0.7264, 0.0809, 0.9088], ["O", 0.9164, 0.8279, 0.7183], ["O", 0.3877, 0.0598, 0.8814], ["O", 0.7176, 0.723, 0.8542], ["Ti", 0.855, 0.5271, 0.94], ["O", 0.5553, 0.8612, 0.6877], ["Ti", 0.4431, 0.5109, 0.7107], ["Ti", 0.5617, 0.0773, 0.8862], ["Ti", 0.1381, 0.4724, 0.6411], ["Si", 0.8206, 0.2344, 0.8458], ["O", 0.5674, 0.5506, 0.8048], ["O", 0.9316, 0.1228, 0.7735], ["O", 0.6644, 0.5767, 0.7145], ["O", 0.1581, 0.2294, 0.6786], ["O", 0.6788, 0.2028, 0.8623], ["Ti", 0.4912, 0.2407, 0.7404], ["Ti", 0.5421, 0.3836, 0.8159], ["O", 0.4342, 0.8618, 0.7367], ["O", 0.8743, 0.9054, 0.903], ["O", 0.3461, 0.709, 0.9641], ["O", 0.7901, 0.9029, 0.8117], ["O", 0.0092, 0.1846, 0.9158], ["Ti", 0.1846, 0.84, 0.6593], ["O", 0.5225, 0.0689, 0.6238], ["O", 0.2851, 0.0459, 0.6599], ["O", 0.6415, 0.1706, 0.6685], ["O", 0.1281, 0.8661, 0.9617], ["O", 0.0811, 0.104, 0.8195], ["O", 0.9344, 0.3954, 0.8474], ["O", 0.1542, 0.8192, 0.6231], ["O", 0.9331, 0.7047, 0.919], ["Ti", 0.1704, 0.8202, 0.8525], ["O", 0.0965, 0.4315, 0.6767], ["O", 0.4762, 0.5068, 0.9631], ["O", 0.422, 0.6403, 0.8716], ["O", 0.4484, 0.5844, 0.6743], ["O", 0.6358, 0.6361, 0.9054], ["Si", 0.5023, 0.2782, 0.934], ["O", 0.8012, 0.1608, 0.6253], ["Ti", 0.4725, 0.7425, 0.6569], ["Ti", 0.3061, 0.9227, 0.7355], ["Si", 0.2948, 0.1287, 0.8918], ["O", 0.1406, 0.3302, 0.6246], ["O", 0.3616, 0.2402, 0.8153], ["Ti", 0.1999, 0.1552, 0.6475], ["O", 0.8805, 0.1296, 0.857], ["O", 0.3058, 0.6307, 0.6285], ["O", 0.7358, 0.3279, 0.9661], ["O", 0.1329, 0.7909, 0.7494], ["O", 0.444, 0.0798, 0.7083], ["O", 0.791, 0.1787, 0.8134], ["O", 0.8587, 0.3838, 0.9193], ["Si", 0.4904, 0.8223, 0.9498], ["Ti", 0.4547, 0.045, 0.6732], ["O", 0.0767, 0.6661, 0.8333], ["Ti", 0.8559, 0.7356, 0.8821], ["Ti", 0.0372, 0.8924, 0.9347], ["O", 0.7187, 0.3822, 0.8189], ["O", 0.2289, 0.1597, 0.8647], ["O", 0.3471, 0.0737, 0.7554], ["O", 0.3932, 0.2687, 0.91]]}, "structure_after_r2scan": {"lattice_angstrom": [[9.567, 5.524, 0.0], [-9.567, 5.524, 0.0], [0.0, 0.0, 47.753]], "sites_fractional": [["Ga", 0.9978, 0.5003, 0.5862], ["Ga", 0.1648, 0.8334, 0.5865], ["Ga", 0.0059, 0.0027, 0.59], ["Ga", 0.1635, 0.3294, 0.5862], ["Ga", 0.3315, 0.6664, 0.5889], ["Ga", 0.3337, 0.1738, 0.5881], ["Ga", 0.4997, 0.4988, 0.5824], ["Ga", 0.6591, 0.8335, 0.5916], ["Ga", 0.4999, 0.0068, 0.5878], ["Ga", 0.6729, 0.3364, 0.5866], ["Ga", 0.8341, 0.6692, 0.5873], ["Ga", 0.8326, 0.1667, 0.5881], ["N", 0.1676, 0.6657, 0.5738], ["N", 0.3321, 0.0051, 0.5748], ["N", 0.1657, 0.1671, 0.5731], ["N", 0.333, 0.5001, 0.5743], ["N", 0.4957, 0.835, 0.5755], ["N", 0.5052, 0.3356, 0.5737], ["N", 0.6648, 0.6705, 0.5753], ["N", 0.832, 0.9959, 0.577], ["N", 0.6677, 0.168, 0.5727], ["N", 0.8351, 0.5041, 0.5731], ["N", 0.9983, 0.8355, 0.574], ["N", 0.9977, 0.3332, 0.5735], ["Ga", 0.167, 0.6665, 0.5332], ["Ga", 0.3336, 0.001, 0.5337], ["Ga", 0.166, 0.1659, 0.533], ["Ga", 0.332, 0.5002, 0.5328], ["Ga", 0.4997, 0.8339, 0.5342], ["Ga", 0.5007, 0.3321, 0.5326], ["Ga", 0.668, 0.6691, 0.5334], ["Ga", 0.8335, 0.9992, 0.5348], ["Ga", 0.6671, 0.1666, 0.5329], ["Ga", 0.8337, 0.5005, 0.5328], ["Ga", 0.9999, 0.8344, 0.5335], ["Ga", 0.9988, 0.3328, 0.5331], ["N", 0.0, 0.5, 0.5198], ["N", 0.1667, 0.8333, 0.5198], ["N", 0.0, 0.0, 0.5198], ["N", 0.1667, 0.3333, 0.5198], ["N", 0.3333, 0.6667, 0.5198], ["N", 0.3333, 0.1667, 0.5198], ["N", 0.5, 0.5, 0.5198], ["N", 0.6667, 0.8333, 0.5198], ["N", 0.5, 0.0, 0.5198], ["N", 0.6667, 0.3333, 0.5198], ["N", 0.8333, 0.6667, 0.5198], ["N", 0.8333, 0.1667, 0.5198], ["Ga", 0.0, 0.5, 0.4788], ["Ga", 0.1667, 0.8333, 0.4788], ["Ga", 0.0, 0.0, 0.4788], ["Ga", 0.1667, 0.3333, 0.4788], ["Ga", 0.3333, 0.6667, 0.4788], ["Ga", 0.3333, 0.1667, 0.4788], ["Ga", 0.5, 0.5, 0.4788], ["Ga", 0.6667, 0.8333, 0.4788], ["Ga", 0.5, 0.0, 0.4788], ["Ga", 0.6667, 0.3333, 0.4788], ["Ga", 0.8333, 0.6667, 0.4788], ["Ga", 0.8333, 0.1667, 0.4788], ["N", 0.1667, 0.6667, 0.4654], ["N", 0.3333, 1.0, 0.4654], ["N", 0.1667, 0.1667, 0.4654], ["N", 0.3333, 0.5, 0.4654], ["N", 0.5, 0.8333, 0.4654], ["N", 0.5, 0.3333, 0.4654], ["N", 0.6667, 0.6667, 0.4654], ["N", 0.8333, 1.0, 0.4654], ["N", 0.6667, 0.1667, 0.4654], ["N", 0.8333, 0.5, 0.4654], ["N", 0.0, 0.8333, 0.4654], ["N", 1.0, 0.3333, 0.4654], ["Ga", 0.1667, 0.6667, 0.4244], ["Ga", 0.3333, 1.0, 0.4244], ["Ga", 0.1667, 0.1667, 0.4244], ["Ga", 0.3333, 0.5, 0.4244], ["Ga", 0.5, 0.8333, 0.4244], ["Ga", 0.5, 0.3333, 0.4244], ["Ga", 0.6667, 0.6667, 0.4244], ["Ga", 0.8333, 1.0, 0.4244], ["Ga", 0.6667, 0.1667, 0.4244], ["Ga", 0.8333, 0.5, 0.4244], ["Ga", 0.0, 0.8333, 0.4244], ["Ga", 1.0, 0.3333, 0.4244], ["N", 0.0, 0.5, 0.411], ["N", 0.1667, 0.8333, 0.411], ["N", 0.0, 0.0, 0.411], ["N", 0.1667, 0.3333, 0.411], ["N", 0.3333, 0.6667, 0.411], ["N", 0.3333, 0.1667, 0.411], ["N", 0.5, 0.5, 0.411], ["N", 0.6667, 0.8333, 0.411], ["N", 0.5, 0.0, 0.411], ["N", 0.6667, 0.3333, 0.411], ["N", 0.8333, 0.6667, 0.411], ["N", 0.8333, 0.1667, 0.411], ["Ga", 0.0, 0.5, 0.37], ["Ga", 0.1667, 0.8333, 0.37], ["Ga", 0.0, 0.0, 0.37], ["Ga", 0.1667, 0.3333, 0.37], ["Ga", 0.3333, 0.6667, 0.37], ["Ga", 0.3333, 0.1667, 0.37], ["Ga", 0.5, 0.5, 0.37], ["Ga", 0.6667, 0.8333, 0.37], ["Ga", 0.5, 0.0, 0.37], ["Ga", 0.6667, 0.3333, 0.37], ["Ga", 0.8333, 0.6667, 0.37], ["Ga", 0.8333, 0.1667, 0.37], ["N", 0.1667, 0.6667, 0.3566], ["N", 0.3333, 1.0, 0.3566], ["N", 0.1667, 0.1667, 0.3566], ["N", 0.3333, 0.5, 0.3566], ["N", 0.5, 0.8333, 0.3566], ["N", 0.5, 0.3333, 0.3566], ["N", 0.6667, 0.6667, 0.3566], ["N", 0.8333, 1.0, 0.3566], ["N", 0.6667, 0.1667, 0.3566], ["N", 0.8333, 0.5, 0.3566], ["N", 0.0, 0.8333, 0.3566], ["N", 1.0, 0.3333, 0.3566], ["H", 0.3333, 1.0, 0.3352], ["H", 0.1667, 0.1667, 0.3352], ["H", 0.3333, 0.5, 0.3352], ["H", 0.5, 0.8333, 0.3352], ["H", 0.6667, 0.6667, 0.3352], ["H", 0.6667, 0.1667, 0.3352], ["H", 0.8333, 0.5, 0.3352], ["H", 0.0, 0.8333, 0.3352], ["H", 1.0, 0.3333, 0.3352], ["Ga", 0.9991, 0.504, 0.0003], ["Ga", 0.1643, 0.8325, 0.9984], ["Ga", 0.0034, 0.9989, 0.9999], ["Ga", 0.1682, 0.332, 0.0002], ["Ga", 0.3327, 0.667, 0.0009], ["Ga", 0.3469, 0.1704, 0.9976], ["Ga", 0.4964, 0.4979, 0.0012], ["Ga", 0.6628, 0.8279, 0.9991], ["Ga", 0.5033, 0.9944, 0.9987], ["Ga", 0.6711, 0.3301, 0.001], ["Ga", 0.8288, 0.663, 0.0018], ["Ga", 0.8353, 0.1667, 0.0005], ["N", 0.1666, 0.6694, 0.0134], ["N", 0.3362, 0.9982, 0.0114], ["N", 0.1741, 0.1644, 0.0124], ["N", 0.33, 0.4982, 0.0138], ["N", 0.5023, 0.8312, 0.0146], ["N", 0.5061, 0.3358, 0.0137], ["N", 0.6636, 0.6657, 0.0141], ["N", 0.8335, 0.9967, 0.0122], ["N", 0.6667, 0.1607, 0.0137], ["N", 0.8325, 0.4998, 0.0148], ["N", 0.9975, 0.8316, 0.0133], ["N", 0.0008, 0.3358, 0.013], ["Ga", 0.1667, 0.6676, 0.0541], ["Ga", 0.334, 0.9998, 0.0531], ["Ga", 0.1685, 0.1663, 0.0537], ["Ga", 0.3327, 0.5, 0.0545], ["Ga", 0.5008, 0.8336, 0.0545], ["Ga", 0.5008, 0.3335, 0.0543], ["Ga", 0.6661, 0.667, 0.0546], ["Ga", 0.8327, 0.9988, 0.0538], ["Ga", 0.6661, 0.1652, 0.0544], ["Ga", 0.8332, 0.4999, 0.0549], ["Ga", 0.0, 0.8332, 0.0543], ["Ga", 0.0002, 0.3342, 0.0541], ["N", 0.0, 0.5, 0.0678], ["N", 0.1667, 0.8333, 0.0678], ["N", 0.0, 0.0, 0.0678], ["N", 0.1667, 0.3333, 0.0678], ["N", 0.3333, 0.6667, 0.0678], ["N", 0.3333, 0.1667, 0.0678], ["N", 0.5, 0.5, 0.0678], ["N", 0.6667, 0.8333, 0.0678], ["N", 0.5, 0.0, 0.0678], ["N", 0.6667, 0.3333, 0.0678], ["N", 0.8333, 0.6667, 0.0678], ["N", 0.8333, 0.1667, 0.0678], ["Ga", 0.0, 0.5, 0.1088], ["Ga", 0.1667, 0.8333, 0.1088], ["Ga", 0.0, 0.0, 0.1088], ["Ga", 0.1667, 0.3333, 0.1088], ["Ga", 0.3333, 0.6667, 0.1088], ["Ga", 0.3333, 0.1667, 0.1088], ["Ga", 0.5, 0.5, 0.1088], ["Ga", 0.6667, 0.8333, 0.1088], ["Ga", 0.5, 0.0, 0.1088], ["Ga", 0.6667, 0.3333, 0.1088], ["Ga", 0.8333, 0.6667, 0.1088], ["Ga", 0.8333, 0.1667, 0.1088], ["N", 0.1667, 0.6667, 0.1222], ["N", 0.3333, 1.0, 0.1222], ["N", 0.1667, 0.1667, 0.1222], ["N", 0.3333, 0.5, 0.1222], ["N", 0.5, 0.8333, 0.1222], ["N", 0.5, 0.3333, 0.1222], ["N", 0.6667, 0.6667, 0.1222], ["N", 0.8333, 1.0, 0.1222], ["N", 0.6667, 0.1667, 0.1222], ["N", 0.8333, 0.5, 0.1222], ["N", 0.0, 0.8333, 0.1222], ["N", 1.0, 0.3333, 0.1222], ["Ga", 0.1667, 0.6667, 0.1632], ["Ga", 0.3333, 1.0, 0.1632], ["Ga", 0.1667, 0.1667, 0.1632], ["Ga", 0.3333, 0.5, 0.1632], ["Ga", 0.5, 0.8333, 0.1632], ["Ga", 0.5, 0.3333, 0.1632], ["Ga", 0.6667, 0.6667, 0.1632], ["Ga", 0.8333, 1.0, 0.1632], ["Ga", 0.6667, 0.1667, 0.1632], ["Ga", 0.8333, 0.5, 0.1632], ["Ga", 0.0, 0.8333, 0.1632], ["Ga", 1.0, 0.3333, 0.1632], ["N", 0.0, 0.5, 0.1766], ["N", 0.1667, 0.8333, 0.1766], ["N", 0.0, 0.0, 0.1766], ["N", 0.1667, 0.3333, 0.1766], ["N", 0.3333, 0.6667, 0.1766], ["N", 0.3333, 0.1667, 0.1766], ["N", 0.5, 0.5, 0.1766], ["N", 0.6667, 0.8333, 0.1766], ["N", 0.5, 0.0, 0.1766], ["N", 0.6667, 0.3333, 0.1766], ["N", 0.8333, 0.6667, 0.1766], ["N", 0.8333, 0.1667, 0.1766], ["Ga", 0.0, 0.5, 0.2175], ["Ga", 0.1667, 0.8333, 0.2175], ["Ga", 0.0, 0.0, 0.2175], ["Ga", 0.1667, 0.3333, 0.2175], ["Ga", 0.3333, 0.6667, 0.2175], ["Ga", 0.3333, 0.1667, 0.2175], ["Ga", 0.5, 0.5, 0.2175], ["Ga", 0.6667, 0.8333, 0.2175], ["Ga", 0.5, 0.0, 0.2175], ["Ga", 0.6667, 0.3333, 0.2175], ["Ga", 0.8333, 0.6667, 0.2175], ["Ga", 0.8333, 0.1667, 0.2175], ["N", 0.1667, 0.6667, 0.231], ["N", 0.3333, 1.0, 0.231], ["N", 0.1667, 0.1667, 0.231], ["N", 0.3333, 0.5, 0.231], ["N", 0.5, 0.8333, 0.231], ["N", 0.5, 0.3333, 0.231], ["N", 0.6667, 0.6667, 0.231], ["N", 0.8333, 1.0, 0.231], ["N", 0.6667, 0.1667, 0.231], ["N", 0.8333, 0.5, 0.231], ["N", 0.0, 0.8333, 0.231], ["N", 1.0, 0.3333, 0.231], ["H", 0.3333, 1.0, 0.2523], ["H", 0.1667, 0.1667, 0.2523], ["H", 0.3333, 0.5, 0.2523], ["H", 0.5, 0.8333, 0.2523], ["H", 0.6667, 0.6667, 0.2523], ["H", 0.6667, 0.1667, 0.2523], ["H", 0.8333, 0.5, 0.2523], ["H", 0.0, 0.8333, 0.2523], ["H", 1.0, 0.3333, 0.2523], ["O", 0.58, 0.1789, 0.9215], ["O", 0.545, 0.9741, 0.9616], ["O", 0.7505, 0.4719, 0.6746], ["Ti", 0.7504, 0.7672, 0.7327], ["Si", 0.4181, 0.7628, 0.883], ["Ti", 0.5633, 0.5785, 0.8691], ["O", 0.2607, 0.4366, 0.7152], ["O", 0.835, 0.5542, 0.8704], ["Ti", 0.8574, 0.1611, 0.7467], ["O", 0.7045, 0.3371, 0.6246], ["O", 0.6759, 0.1138, 0.7615], ["O", 0.5396, 0.9084, 0.8686], ["Si", 0.7446, 0.4845, 0.7086], ["Si", 0.2374, 0.1097, 0.8306], ["O", 0.1775, 0.0082, 0.9124], ["O", 0.5304, 0.6928, 0.7279], ["O", 0.0602, 0.0288, 0.6271], ["Ti", 0.7388, 0.2653, 0.7832], ["O", 0.5385, 0.4188, 0.8542], ["O", 0.2715, 0.7541, 0.8761], ["O", 0.7947, 0.6494, 0.9633], ["O", 0.241, 0.9638, 0.8287], ["O", 0.5988, 0.7999, 0.6288], ["O", 0.6643, 0.3296, 0.7211], ["Ti", 0.9221, 0.0727, 0.8099], ["O", 0.0106, 0.6906, 0.671], ["O", 0.4658, 0.7994, 0.9161], ["Si", 0.0162, 0.1694, 0.9493], ["Si", 0.6785, 0.185, 0.636], ["Si", 0.5547, 0.8525, 0.7231], ["O", 0.2064, 0.859, 0.7025], ["O", 0.8997, 0.565, 0.7219], ["O", 0.7218, 0.9344, 0.7311], ["Ti", 0.6316, 0.6049, 0.9433], ["O", 0.1491, 0.2992, 0.9627], ["O", 0.4288, 0.2018, 0.9625], ["Ti", 0.7473, 0.7063, 0.8067], ["Ti", 0.8958, 0.523, 0.8376], ["Ti", 0.8766, 0.5581, 0.6477], ["O", 0.5901, 0.31, 0.7753], ["O", 0.6407, 0.4323, 0.9341], ["O", 0.8713, 0.1651, 0.961], ["Ti", 0.8748, 0.0515, 0.8934], ["O", 0.9995, 0.5012, 0.626], ["Si", 0.1229, 0.3197, 0.6981], ["O", 0.436, 0.3546, 0.727], ["O", 0.0361, 0.8281, 0.867], ["O", 0.8962, 0.332, 0.7637], ["O", 0.9918, 0.5545, 0.9636], ["O", 0.8619, 0.6484, 0.814], ["O", 0.8198, 0.645, 0.625], ["O", 0.0009, 0.0165, 0.9593], ["O", 0.3411, 0.245, 0.6233], ["Ti", 0.029, 0.7496, 0.7193], ["O", 0.7642, 0.7337, 0.7674], ["O", 0.6234, 0.7858, 0.9591], ["O", 0.3498, 0.8291, 0.6599], ["Ti", 0.7573, 0.2207, 0.9367], ["O", 0.9845, 0.2291, 0.7164], ["O", 0.7329, 0.0736, 0.9089], ["O", 0.9232, 0.8343, 0.7181], ["O", 0.3954, 0.049, 0.8817], ["O", 0.7266, 0.7144, 0.8541], ["Ti", 0.8607, 0.5217, 0.9395], ["O", 0.5433, 0.8823, 0.6893], ["Ti", 0.4477, 0.5146, 0.7112], ["Ti", 0.5703, 0.0674, 0.8857], ["Ti", 0.1392, 0.4713, 0.6412], ["Si", 0.8317, 0.2265, 0.8454], ["O", 0.5752, 0.5437, 0.8057], ["O", 0.9342, 0.1032, 0.772], ["O", 0.6693, 0.5813, 0.7138], ["O", 0.1703, 0.2289, 0.6785], ["O", 0.6866, 0.1902, 0.8612], ["Ti", 0.4981, 0.2443, 0.7411], ["Ti", 0.5552, 0.3773, 0.8163], ["O", 0.4367, 0.8604, 0.7409], ["O", 0.8817, 0.8974, 0.9028], ["O", 0.3486, 0.7018, 0.9638], ["O", 0.8024, 0.8973, 0.813], ["O", 0.0136, 0.1769, 0.9157], ["Ti", 0.1892, 0.8402, 0.6597], ["O", 0.5264, 0.0566, 0.6249], ["O", 0.2879, 0.0367, 0.6615], ["O", 0.6486, 0.1664, 0.6694], ["O", 0.1292, 0.8588, 0.9615], ["O", 0.0952, 0.0996, 0.8184], ["O", 0.9433, 0.388, 0.8484], ["O", 0.1492, 0.8112, 0.6236], ["O", 0.9379, 0.6987, 0.9187], ["Ti", 0.1769, 0.8077, 0.8508], ["O", 0.0978, 0.4246, 0.6767], ["O", 0.4805, 0.5009, 0.9628], ["O", 0.4286, 0.6304, 0.8717], ["O", 0.4557, 0.5944, 0.6747], ["O", 0.6412, 0.6269, 0.9047], ["Si", 0.5083, 0.2704, 0.9337], ["O", 0.8066, 0.1652, 0.6257], ["Ti", 0.469, 0.741, 0.6557], ["Ti", 0.3079, 0.9216, 0.7377], ["Si", 0.302, 0.118, 0.8914], ["O", 0.1394, 0.3312, 0.6241], ["O", 0.3759, 0.231, 0.8152], ["Ti", 0.2069, 0.1437, 0.6485], ["O", 0.8911, 0.1225, 0.857], ["O", 0.3113, 0.6254, 0.6279], ["O", 0.7412, 0.3228, 0.9659], ["O", 0.1309, 0.7959, 0.7509], ["O", 0.4565, 0.0743, 0.7102], ["O", 0.8104, 0.176, 0.8128], ["O", 0.8642, 0.3787, 0.9189], ["Si", 0.4926, 0.8159, 0.9495], ["Ti", 0.4759, 0.0218, 0.6773], ["O", 0.0844, 0.6541, 0.8313], ["Ti", 0.8662, 0.7269, 0.8811], ["Ti", 0.0405, 0.886, 0.9342], ["O", 0.7299, 0.3723, 0.8187], ["O", 0.2385, 0.1495, 0.864], ["O", 0.348, 0.078, 0.7554], ["O", 0.3977, 0.2583, 0.9098]]}, "definitions": "The barrier for holes is the channel's valence edge less the insulator's, and that for electrons is the insulator's conduction edge less the channel's. By our own rule, the glass's valence edge passes over one filled level for every 20 anions, which in oxides usually puts it 0.2 to 0.7 eV under the highest, and with nitrogen can put it further. Its conduction edge passes over up to as many empty levels that are spread over fewer than ten atoms.", "run_times": ["r²SCAN and HSE06 on the channel's crystal (4 atoms): 11 s on 16 vCPUs (Intel Xeon).", "melt, quench and vibrations of the glass with PET-MAD, 6 runs (108 atoms): 1,566 to 6,342 s each on 4 vCPUs (AMD EPYC, Intel Xeon).", "r²SCAN relaxation of the glass in the DFT code, 6 runs (108 atoms): 240 to 844 s each on 16 vCPUs (AMD EPYC, Intel Xeon).", "levels of the glass in the DFT code, once with HSE06 and twice with dielectric-dependent PBE0, 6 runs (108 atoms): 323 to 597 s each on 16 vCPUs (AMD EPYC, Intel Xeon).", "melt and quench of the insulator on the channel with PET-MAD, 10 runs (288 atoms): 928 to 2,780 s each on 16 vCPUs (AMD EPYC, Intel Xeon).", "r²SCAN relaxation of the stack in the DFT code, 10 runs (378 atoms): 370 to 605 s each on 16 vCPUs (AMD EPYC, Intel Xeon)."]}